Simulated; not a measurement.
{"formula": "Y8Sn3Te4S", "space_group": "R-3m", "property": "Mössbauer parameters", "of": {"nucleus": "119Sn"}, "method": {"name": "r²SCAN+rVV10", "program": "dft", "known_error": "In our tests its isomer shifts missed 27 measured ones by 0.12 mm/s on average, and its splittings were typically a quarter off, and too large for tin(II)."}, "notes": ["The parameters are for atoms at rest. Velocities are for the γ ray of 23.87 keV. The splitting has the sign of eQVzz, for the excited level's tabulated quadrupole moment Q of −132 mb (Stone, IAEA, INDC(NDS)-0833, 2021).", "The isomer shift is against CaSnO₃ or SnO₂, from the density at the nucleus by a straight line that is fitted to the measured shifts of 27 sites. How well it ranks similar crystals hasn't been tested.", "Spin–orbit coupling is left out, which can move the gradients at and beside Sn and Te. In our tests it moved some heavy elements' by next to nothing, and Bi's in Bi₂Se₃ by over half."], "structure": {"cell": {"a": 8.618, "c": 21.345}, "sites": [["Y", "6c", 0, 0, 0.2458], ["Y", "18h", 0.1695, 0.8305, 0.0903], ["Sn", "9d", 0.5, 0, 0.5], ["Te", "3a", 0, 0, 0], ["Te", "9e", 0.5, 0, 0], ["S", "3b", 0, 0, 0.5]], "relaxed_in": "r²SCAN+rVV10", "starting_structure": "a guess, made by putting other elements into a known structure and scaling its cell"}, "values": {"sites": {"Sn": {"isomer_shift_mm_per_s": 1.87, "quadrupole_splitting_mm_per_s": -0.08, "Vzz_1e21_V_per_m2": 0.88, "asymmetry": 0.66, "Vzz_axis": "at 68° to its shortest bond (to Y)"}}}, "ground_state": {"method": "r²SCAN+rVV10", "program": "dft", "energy_above_hull_meV_per_atom": 32, "magnetic_order": "none"}, "notes_on_the_results": {"notes": ["At Sn, a coarser mesh of k-points changes the quadrupole splitting by 0.01 mm/s.", "By Löwdin's projections, Sn's valence shell holds 1.36 s and 3.40 p electrons, of which the p orbital along the axis of Vzz holds 1.15 electrons, and the two across it 1.13 each on average. These counts move charge from anions to cations, so they compare only between sites with like neighbours, and to about 0.03 electron. In our tests an imbalance of under 0.2 electron followed the gradient poorly. In a few test crystals an s electron was worth about +3.6 mm/s of shift, and a p electron −0.4."]}, "run_times": {"this_property": ["r²SCAN+rVV10 single point with electric field gradients, 2 runs (16 atoms): 19 s (432 k-points) and 23 s (6×6×6 k-mesh) on 16 vCPUs.", "r²SCAN+rVV10 single point (16 atoms, 8×8×8 k-mesh): 20 s on 16 vCPUs (AMD EPYC).", "Together these used 17 vCPU-minutes."]}}